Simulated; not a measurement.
{"formula": "Ca2PtSb2", "space_group": "C2/m", "property": "relaxed structure and formation energy", "method": {"name": "r²SCAN+rVV10", "program": "dft", "known_error": "On compounds with a large volume per atom in our tests, it missed measured formation enthalpies by 0.06 eV per atom and volumes by 1.7% on average. Its competing phases and elements may have used any of our builds. Put on one zero, their energies agreed within 0.13 meV per atom in nine of ten, but about one magnetic run in fifty ended in another state."}, "notes": ["A learned potential took the relaxation's first steps, and DFT finished it. No distortion of lower symmetry was looked for, except any that an order of spins or orbitals brings, so the crystal may be unstable against one.", "In our tests the cohesive energies of 22 transition metals missed by 0.4 eV per atom on average, and a compound carries its elements' errors in proportion.", "The states at the Fermi level are averaged over about 0.1 eV.", "A label such as Ca1 counts that element's sites, in the structure's order.", "The formation energy is relative to fcc Ca, fcc Pt and rhombohedral Sb.", "Our list of phases has no other structure of this formula, so none was compared."], "structure": {"cell": {"a": 11.026, "b": 4.564, "c": 11.455, "beta": 118.69}, "sites": [["Ca", "4i", -0.001, 0, 0.1685], ["Ca", "4i", 0.179, 0, 0.6208], ["Pt", "4i", 0.2785, 0, 0.1589], ["Sb", "4i", 0.3463, 0, 0.9485], ["Sb", "4i", 0.4691, 0, 0.6246]], "relaxed_in": "r²SCAN+rVV10", "before_relaxation": {"source": "a calculated one from the Alexandria database", "space_group": "C2/m", "cell": {"a": 11.164, "b": 4.584, "c": 11.605, "beta": 118.43}, "sites": [["Ca", "4i", 0.0013, 0, 0.1682], ["Ca", "4i", 0.1766, 0, 0.6206], ["Pt", "4i", 0.284, 0, 0.1597], ["Sb", "4i", 0.3438, 0, 0.9469], ["Sb", "4i", 0.4667, 0, 0.626]]}}, "values": {"formation_energy_eV_per_atom": -1.017, "energy_above_hull_meV_per_atom": 69, "cohesive_energy_eV_per_atom": 4.25, "band_gap_eV": 0.0, "states_at_fermi_level_per_eV_per_atom": 0.29, "unenhanced_sommerfeld_coefficient_mJ_per_K2_per_mol_of_atoms": 0.69, "density_g_per_cm3": 6.81, "volume_Å3_per_atom": 25.28, "magnetic_order": "antiferromagnetic", "kind_of_order_is_decided_in_this_method": true, "net_moment_μB_per_formula_unit": 0.0, "dimensions_of_bonding": 3, "is_polar": false, "nearest_neighbours_Å": {"Pt–Sb": 2.64, "Ca–Pt": 3.14, "Ca–Sb": 3.18}, "neighbours": {"Ca1": "4 Pt (1 at 3.14, 2 at 3.30 and 1 at 3.52 Å), 7 Sb at 3.19 to 3.48 Å and 4 Ca (1 at 3.77, 1 at 3.87 and 2 at 3.93 Å)", "Ca2": "6 Sb at 3.18 to 3.37 Å, 2 Pt at 3.26 Å and 4 Ca (1 at 3.57, 1 at 3.77 and 2 at 3.93 Å)", "Pt": "4 Sb (2 at 2.64, 1 at 2.70 and 1 at 2.85 Å) and 6 Ca at 3.14 to 3.52 Å", "Sb1": "3 Pt (2 at 2.64 and 1 at 2.85 Å), 1 Sb at 3.01 Å and 6 Ca at 3.21 to 3.48 Å", "Sb2": "1 Pt at 2.70 Å, 7 Ca at 3.18 to 3.37 Å and 1 Sb at 3.24 Å"}, "lowest_mixture_of_other_formulas": [{"formula": "CaPtSb", "space_group": "Pnma", "share_of_atoms": 0.533, "formation_energy_eV_per_atom": -1.077, "structure_is_from": "the Materials Project"}, {"formula": "Ca5Sb4", "space_group": "Cmce", "share_of_atoms": 0.4, "formation_energy_eV_per_atom": -1.19, "structure_is_by_analogy": true}, {"formula": "PtSb2", "space_group": "Pa-3", "share_of_atoms": 0.067, "formation_energy_eV_per_atom": -0.53, "structure_is_from": "the Materials Project"}], "energy_above_that_mixture_meV_per_atom": 69}, "notes_on_the_results": {"notes": ["The hull is built from a list of measured and predicted phases of these elements, in the same method. Most of those were relaxed by a learned potential and then loosely by DFT, which in a few left the potential's cell as it was. Unlike the crystal, the competing phases and elements weren't searched for opposed orders of spins that no one atom holds, which could lower some of them.", "Each spin is spread over several atoms or lies between them. The spin density's absolute value adds up to 0.39 μB per formula unit, and the moments within atomic spheres, without their signs, to 0.15. The state that counts as parallel spins has a net moment of 0.31 μB per formula unit. DFT often gives a metal weak moments that the real one lacks, so this one's may not be real.", "Its electrons could fill whole bands, but these overlap the next by at least 1.02 eV.", "Its bands and formation energy have no values with spin–orbit coupling, since the run with it ended with other moments than the run without, which may or may not be the coupling's doing. Those runs have no gap, with the coupling or without it."]}, "run_times": {"relaxation_and_ground_state": ["The learned potential PET-MAD, first guess at the structure, which DFT may not use (10 atoms): 14 s on 4 vCPUs (AMD EPYC).", "r²SCAN+rVV10 single point, 2 runs (10 atoms): 14 s (40 k-points, spin-polarised) and 15 s (128 k-points, light settings) on 4 vCPUs (AMD EPYC).", "r²SCAN+rVV10 single point, 12 runs: from 10 s (10 atoms, 128 k-points, spin-polarised, light settings) to 62 s (20 atoms, 64 k-points, spin-polarised, light settings) on 16 vCPUs (AMD EPYC), summing to 4.6 min.", "r²SCAN+rVV10 relaxation, 3 runs (10 atoms): from 30 s (192 k-points, 10 steps) to 48 s (450 k-points, 9 steps) on 16 vCPUs (AMD EPYC), summing to 2.1 min.", "r²SCAN+rVV10 single point, 11 runs (spin-polarised, light settings): from 37 s (10 atoms, 64 k-points) to 1.9 min (20 atoms, 50 k-points) on 4 vCPUs (Intel Xeon), summing to 12 min.", "r²SCAN+rVV10 single point, 9 runs (20 atoms, spin-polarised): from 47 s (240 k-points) to 6.2 min (480 k-points) on 16 vCPUs (Intel Xeon), summing to 27 min.", "r²SCAN+rVV10 relaxation (20 atoms, 256 k-points, spin-polarised, 6 steps): 6.0 min on 16 vCPUs (Intel Xeon).", "r²SCAN+rVV10 single point with band energies (20 atoms, 256 k-points, bands at 125 k-points, spin-polarised): 2.5 min on 16 vCPUs (Intel Xeon).", "r²SCAN+rVV10 single point with density of states (20 atoms, 54 k-points, 432-point k-mesh for the density of states, spin-polarised): 79 s on 16 vCPUs (Intel Xeon).", "r²SCAN+rVV10+SOC single point with density of states (20 atoms, 54 k-points, 432-point k-mesh for the density of states): 33 min on 16 vCPUs (Intel Xeon).", "Together these used 21 vCPU-hours."]}}